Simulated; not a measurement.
{"reaction": "Fe(thd)3 → Fe(thd)2 + thd", "what": "Loss of thd from tris(2,2,6,6-tetramethyl-3,5-heptanedionato)iron as a radical, in the gas", "ligands": {"thd": "2,2,6,6-tetramethyl-3,5-heptanedionato"}, "about": "Each species is calculated as one uncharged molecule in vacuum, in its lowest form found, whatever its form in a real solid, liquid or vapour. Molecules are chosen to fill series, and some have never been made.", "series": ["Loss of thd from M(thd)3 as a radical, in the gas", "Loss of X from FeX3 as a radical, in the gas"], "method": {"program": "The DFT code, in Gaussian basis sets, with all electrons and scalar relativity (X2C).", "structures": "Shapes, conformers and spins were searched with the learned potential OrbMol-v2. The lowest few of each spin were then relaxed in PBE0-D3(BJ), which also gave the harmonic vibrations. That used x2c-TZVPPall on C and H, and the energies' basis on other atoms.", "energies": "Single points on those structures, each with a search for lower electronic states, in x2c-TZVPPall (quadruple zeta from K on) with added diffuse functions, and with no counterpoise correction. Open shells are unrestricted, and so is a singlet where that lowers it. Each species has the spin that is lowest in ωB97M-V, which is the main method. ωB97M(2) is a double hybrid. Its second-order term can fail badly for a partly filled d shell, above all in the first row.", "thermal_terms": "An ideal gas at 1 bar, of rigid rotors with PBE0-D3(BJ)'s unscaled harmonic vibrations. The entropy of modes under about 100 cm⁻¹ is damped by Grimme's formula. Only one conformer counts, so entropies and free energies of floppy molecules are rough. All the methods share these terms, and the spin–orbit shift.", "charges_and_bond_orders": "Intrinsic charges and spin populations come from the DFT code's own form of intrinsic atomic orbitals, and bond orders are Wiberg–Mayer indices in similar orbitals.", "spin_orbit_coupling": "Only degenerate radicals' first-order lowering is counted, from their PBE0 orbitals, or for a free atom from the DFT code's built-in PBE atom."}, "check_against_measurements": "This reaction counts as unchecked, as the check had too few cases like it. On 30 measured transition metals' bond enthalpies (nearly all to F, Cl or methyl, and none of them to Zr or Hf), ωB97M-V is off by a mean of 18 kJ/mol (4.8%), and passes the marks that were set beforehand.", "check_of_the_search": "Of 139 random reactions that were searched again, with 2.5 times the effort and other random starts, 0 of 263 species and 2 of 32 saddles came out over 4 kJ/mol lower. The largest fall in a barrier was 41 kJ/mol (13%). The reaction enthalpies moved by a mean of 0.1 kJ/mol (0.04%). That leaves out 1 whose repeat hadn't ended.", "doubts": ["Some of these results are doubtful; see the notes after them."], "products_less_reactants": {"enthalpy_at_298_K_kJ_per_mol": {"ωB97M-V": 243.4, "PBE0-D3(BJ)": 236.0, "r²SCAN-D4": 265.2, "ωB97M(2)": 245.7}, "agreement": "The 4 values agree on its sign. They span 29 kJ/mol, or 12% of ωB97M-V's.", "its_parts_kJ_per_mol": {"ωB97M-V electronic energy": 256.9, "spin–orbit shift": 0.0, "PBE0-D3(BJ) zero-point energy": -14.4, "heating to 298 K": 0.9}, "PBE0-D3(BJ)_entropy_at_298_K_J_per_mol_K": 232, "ωB97M-V_Gibbs_energy_at_1_bar_kJ_per_mol": {"298 K": 174, "500 K": 124, "700 K": 75}, "D3(BJ)_dispersion's_part_of_PBE0's_value_kJ_per_mol": 53.7}, "the_broken_bond_in_PBE0-D3(BJ)": {"ligand": "thd", "binds": "by 2 of its 2 possible donor atoms", "distances_Å": {"Fe–O": [2.035, 2.036]}, "sum_of_those_bonds'_orders": 0.59, "ligand's_intrinsic_charge_e": -0.63, "ligand's_Bader_charge_e": -0.69, "electronic_energy_to_part_the_unrelaxed_fragments_kJ_per_mol": 374, "their_relaxation_afterwards_kJ_per_mol": {"the rest": -79, "the ligand": -45}}, "ceilings_on_the_rate": {"method": "A rough ceiling, as no path was searched: the equilibrium constant, times the rate at which the two products would rejoin if every collision of hard spheres 5 Å across did so, and at most kT/h. A barrier to rejoining, a change of spin or the need to line up makes the real rate lower, perhaps by powers of ten. It's the forward rate alone, in the high-pressure limit, so a small molecule at a reactor's pressure can be far slower, and a surface far faster. The rates aren't checked against measurements, and an error of 10 kJ/mol changes one 8-fold at 300 °C. The methods share their entropies, whose error can be tenfold too, and isn't in the spread.", "200 °C": {"log10_of_the_rate_per_s": {"ωB97M-V": -4.9, "PBE0-D3(BJ)": -4.1, "r²SCAN-D4": -7.4, "ωB97M(2)": -5.2}, "spread_across_methods_in_powers_of_ten": 3.2, "in_ωB97M-V": {"set_by": "the products' parting", "ΔH_kJ_per_mol": 242, "log10_of_the_prefactor_of_exp(−ΔH/RT)_per_s": 21.8}}, "300 °C": {"log10_of_the_rate_per_s": {"ωB97M-V": -0.2, "PBE0-D3(BJ)": 0.5, "r²SCAN-D4": -2.2, "ωB97M(2)": -0.4}, "spread_across_methods_in_powers_of_ten": 2.7, "in_ωB97M-V": {"set_by": "the products' parting", "ΔH_kJ_per_mol": 241, "log10_of_the_prefactor_of_exp(−ΔH/RT)_per_s": 21.8}}, "400 °C": {"log10_of_the_rate_per_s": {"ωB97M-V": 3.1, "PBE0-D3(BJ)": 3.7, "r²SCAN-D4": 1.4, "ωB97M(2)": 2.9}, "spread_across_methods_in_powers_of_ten": 2.3, "in_ωB97M-V": {"set_by": "the products' parting", "ΔH_kJ_per_mol": 240, "log10_of_the_prefactor_of_exp(−ΔH/RT)_per_s": 21.8}}}, "species": [{"species": "Fe(thd)3", "name": "tris(2,2,6,6-tetramethyl-3,5-heptanedionato)iron", "formula": "C33H57FeO6", "spin": "sextet", "⟨S²⟩_in_ωB97M-V": 8.757, "spins_tried": ["doublet", "quartet", "sextet"], "electronic_energies_of_other_low_spins_over_this_one_kJ_per_mol": {"doublet": {"ωB97M-V": 32.6, "PBE0-D3(BJ)": 63.8, "r²SCAN-D4": 12.7, "ωB97M(2)": -26.0}, "quartet": {"ωB97M-V": 65.2, "PBE0-D3(BJ)": 80.4, "r²SCAN-D4": 56.7, "ωB97M(2)": 41.0}}, "starts_relaxed": {"by the learned potential": 230, "by DFT, until clearly higher": 6}, "in_PBE0-D3(BJ)": {"bonds_to_the_centre": [{"ligand": "thd", "count": 1, "binds": "by 2 of its 2 possible donor atoms", "distances_Å": {"Fe–O": [2.035, 2.036]}, "sum_of_those_bonds'_orders": 0.59, "ligand's_intrinsic_charge_e": -0.63}, {"ligand": "thd", "count": 2, "binds": "by 2 of its 2 possible donor atoms", "distances_Å": {"Fe–O": [1.992, 2.02]}, "sum_of_those_bonds'_orders": 0.64, "ligand's_intrinsic_charge_e": -0.6}], "angles_degrees": {"O–Fe–O": [85, 87, 89, 90, 92, 93, 102, 170, 178]}, "centre's_charge_e": {"intrinsic": 1.84, "Bader": 1.99}, "centre's_intrinsic_spin_population": 4.26, "dipole_moment_D": 1.41, "highest_filled_level_eV": -6.44, "orbital_gap_eV": 4.03, "zero_point_energy_kJ_per_mol": 2228.4, "entropy_at_298_K_J_per_mol_K": 1122, "strongest_harmonic_infrared_bands_[cm⁻¹,km/mol]": [[1466, 347], [1568, 1334], [1624, 1444], [3046, 446], [3120, 457]], "atoms_Å": "Fe 0.000 0.000 0.000; C 3.994 -0.768 -2.396; C 2.798 -0.472 -3.306; C 2.182 -1.789 -3.786; C 3.264 0.336 -4.509; C 1.749 0.240 -2.453; O 1.362 -0.424 -1.452; C 1.285 1.516 -2.784; C 0.340 2.214 -2.028; C -0.132 3.609 -2.435; C 0.519 4.132 -3.707; C 0.183 4.556 -1.274; C -1.649 3.531 -2.634; O -0.197 1.776 -0.973; H 4.749 -1.334 -2.948; H 4.454 0.157 -2.042; H 3.682 -1.349 -1.529; H 2.930 -2.376 -4.323; H 1.346 -1.605 -4.465; H 1.814 -2.372 -2.942; H 3.729 1.277 -4.209; H 4.009 -0.238 -5.064; H 2.442 0.558 -5.192; H 1.681 1.988 -3.664; H 1.603 4.216 -3.604; H 0.131 5.129 -3.929; H 0.301 3.494 -4.566; H -0.252 4.187 -0.346; H 1.262 4.653 -1.132; H -0.220 5.549 -1.484; H -2.045 4.522 -2.866; H -2.136 3.159 -1.734; H -1.901 2.863 -3.461; C 3.480 2.695 0.962; C 2.780 2.332 2.275; C 2.689 3.568 3.159; C 3.578 1.243 2.996; C 1.422 1.741 1.904; O 1.484 0.714 1.170; C 0.227 2.310 2.358; C -1.032 1.763 2.101; C -2.302 2.382 2.676; C -3.157 2.821 1.483; C -3.039 1.295 3.462; C -2.045 3.578 3.581; O -1.228 0.735 1.386; H 3.560 1.822 0.315; H 2.927 3.468 0.424; H 4.483 3.075 1.170; H 2.141 4.376 2.670; H 2.205 3.350 4.113; H 3.695 3.933 3.374; H 4.585 1.606 3.214; H 3.103 0.969 3.940; H 3.653 0.350 2.377; H 0.284 3.183 2.982; H -3.355 1.978 0.821; H -4.109 3.222 1.838; H -2.653 3.598 0.905; H -3.234 0.429 2.831; H -2.452 0.969 4.323; H -3.991 1.686 3.828; H -1.433 3.309 4.444; H -2.997 3.959 3.955; H -1.552 4.393 3.047; C -2.583 -3.454 -3.364; C -2.556 -2.059 -2.757; C -3.947 -1.700 -2.230; C -2.138 -1.045 -3.827; C -1.575 -1.913 -1.596; O -1.522 -0.751 -1.101; C -0.820 -2.997 -1.134; C 0.027 -2.929 -0.027; C 0.773 -4.158 0.483; C 2.269 -3.847 0.367; C 0.404 -4.352 1.956; C 0.459 -5.430 -0.292; O 0.248 -1.871 0.636; H -2.899 -4.207 -2.639; H -3.294 -3.474 -4.192; H -1.607 -3.742 -3.759; H -3.946 -0.702 -1.792; H -4.273 -2.410 -1.468; H -4.670 -1.724 -3.049; H -1.144 -1.275 -4.217; H -2.117 -0.038 -3.414; H -2.845 -1.073 -4.659; H -0.941 -3.946 -1.625; H 2.559 -3.704 -0.677; H 2.852 -4.676 0.773; H 2.516 -2.939 0.916; H 0.976 -5.183 2.373; H 0.622 -3.452 2.529; H -0.658 -4.582 2.066; H 0.740 -5.344 -1.343; H 1.027 -6.260 0.134; H -0.600 -5.689 -0.236"}}, {"species": "Fe(thd)2", "name": "bis(2,2,6,6-tetramethyl-3,5-heptanedionato)iron", "formula": "C22H38FeO4", "spin": "quintet", "⟨S²⟩_in_ωB97M-V": 6.019, "spins_tried": ["singlet", "triplet", "quintet"], "electronic_energies_of_other_low_spins_over_this_one_kJ_per_mol": {"triplet": {"ωB97M-V": 51.7, "PBE0-D3(BJ)": 73.4, "r²SCAN-D4": 42.9, "ωB97M(2)": 31.0}}, "starts_relaxed": {"by the learned potential": 62, "by DFT, until clearly higher": 7}, "in_PBE0-D3(BJ)": {"bonds_to_the_centre": [{"ligand": "thd", "count": 2, "binds": "by 2 of its 2 possible donor atoms", "distances_Å": {"Fe–O": [1.946, 1.946]}, "sum_of_those_bonds'_orders": 0.64, "ligand's_intrinsic_charge_e": -0.7}], "angles_degrees": {"O–Fe–O": [91, 119, 120]}, "centre's_charge_e": {"intrinsic": 1.4, "Bader": 1.51}, "centre's_intrinsic_spin_population": 3.73, "dipole_moment_D": 0.0, "highest_filled_level_eV": -5.44, "orbital_gap_eV": 4.3, "zero_point_energy_kJ_per_mol": 1483.1, "entropy_at_298_K_J_per_mol_K": 832, "strongest_harmonic_infrared_bands_[cm⁻¹,km/mol]": [[1461, 545], [1566, 1002], [1611, 795], [3047, 302], [3121, 319]], "atoms_Å": "Fe 0.000 0.000 0.000; C -3.154 -2.523 -3.670; C -2.133 -1.427 -3.401; C -0.887 -1.674 -4.256; C -2.740 -0.069 -3.767; C -1.682 -1.350 -1.944; O -0.830 -0.441 -1.704; C -2.189 -2.227 -0.980; C -1.831 -2.223 0.372; C -2.437 -3.221 1.356; C -3.137 -2.417 2.456; C -1.284 -4.023 1.967; C -3.435 -4.180 0.721; O -0.997 -1.416 0.887; H -2.756 -3.514 -3.441; H -3.423 -2.512 -4.729; H -4.070 -2.376 -3.095; H -1.158 -1.676 -5.314; H -0.143 -0.897 -4.087; H -0.436 -2.641 -4.020; H -3.636 0.131 -3.174; H -2.025 0.733 -3.591; H -3.023 -0.062 -4.822; H -2.908 -2.958 -1.301; H -2.441 -1.728 2.932; H -3.534 -3.095 3.215; H -3.969 -1.839 2.048; H -1.670 -4.710 2.723; H -0.558 -3.359 2.436; H -0.769 -4.611 1.204; H -4.287 -3.652 0.289; H -3.820 -4.857 1.486; H -2.973 -4.790 -0.057; C 4.561 0.333 -0.896; C 4.171 0.681 0.543; C 4.397 -0.538 1.441; C 5.035 1.834 1.034; C 2.674 0.987 0.552; O 1.940 0.035 0.146; C 2.189 2.226 0.981; C 0.838 2.586 1.021; C 0.399 3.966 1.504; C 1.553 4.867 1.921; C -0.538 3.760 2.697; C -0.372 4.630 0.359; O -0.114 1.823 0.672; H 4.415 1.189 -1.559; H 5.614 0.049 -0.936; H 3.961 -0.496 -1.268; H 3.794 -1.382 1.106; H 5.449 -0.828 1.416; H 4.131 -0.316 2.478; H 4.805 2.104 2.066; H 6.086 1.537 0.997; H 4.921 2.722 0.409; H 2.908 2.958 1.303; H 1.158 5.830 2.251; H 2.122 4.441 2.750; H 2.239 5.059 1.093; H -0.012 3.293 3.532; H -1.379 3.125 2.422; H -0.924 4.724 3.036; H -0.757 5.599 0.684; H 0.275 4.794 -0.505; H -1.211 4.008 0.048"}}, {"species": "thd", "name": "the neutral radical of the 2,2,6,6-tetramethyl-3,5-heptanedionato ligand", "formula": "C11H19O2", "smiles": "CC(C)(C)C(=O)C=C([O])C(C)(C)C", "spin": "doublet", "⟨S²⟩_in_ωB97M-V": 0.768}], "notes_on_the_results": {"doubts": ["The methods disagree on the spin of Fe(thd)3: the doublet is lower in ωB97M(2). Every value is for the sextet."]}, "run_times": ["search over shapes, conformers and spins, with the learned potential OrbMol-v2, 3 runs (32 to 97 atoms): 176 to 13,939 s each on 4 vCPUs (AMD EPYC, Intel Xeon).", "PBE0-D3(BJ) relaxations and vibrations, in the DFT code (97 atoms): 8,956 s on 60 vCPUs (AMD EPYC).", "single points in four functionals, with PBE0's charges and bond orders, in the DFT code, 3 runs (97 atoms): 3,010 to 13,837 s each on 60 vCPUs (Intel Xeon).", "PBE0-D3(BJ) relaxations and vibrations, in the DFT code (65 atoms): 706 s on one H200.", "single points in four functionals, with PBE0's charges and bond orders, in the DFT code, 2 runs (65 atoms): 79 to 123 s each on one H200.", "PBE0-D3(BJ) relaxations and vibrations, in the DFT code (32 atoms): 229 s on 16 vCPUs (AMD EPYC).", "single points in four functionals, with PBE0's charges and bond orders, in the DFT code, 2 runs (32 atoms): 104 to 150 s each on 16 vCPUs (AMD EPYC, Intel Xeon).", "PBE0-D3(BJ) single points of the two unrelaxed fragments, in the DFT code (65 atoms): 49 s on 32 vCPUs (AMD EPYC).", "ωB97M-V relaxation and vibrations, in the DFT code, with no result as it passed its time limit: 28,804 s on 32 vCPUs (AMD EPYC).", "ωB97M-V relaxation and vibrations, in the DFT code, with no result as it passed its time limit: 28,804 s on 60 vCPUs (AMD EPYC).", "ωB97M-V relaxation and vibrations, in the DFT code, 2 runs (32 to 65 atoms): 180 to 11,039 s each on 32 vCPUs (AMD EPYC, Intel Xeon).", "single points in four functionals, with PBE0's charges and bond orders, in the DFT code (65 atoms): 75 s on one H100."]}